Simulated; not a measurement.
{"formula": "RbSrVCl6", "space_group": "P312", "property": "magnetic ordering temperature, exchange couplings and magnons", "method": {"name": "r²SCAN+U+rVV10 (U = 1 eV on V) fit to collinear orders' energies, with a classical Monte Carlo", "program": "The DFT code and UppASD 6.0.2", "known_error": "On oxides and fluorides with a U it was mostly too low, and came within a quarter of the measured ordering temperature for 7 of 9 in our first test but only 1 of 11 in a second, where it gave 0.1 to 2 times the measured one, and it was far too high for a ferromagnetic iodide."}, "notes": ["These values belong to the calculated collinear order, which may well not be the real one, and another order would have others.", "The couplings are from the energies of collinear orders, with the relaxed crystal held. 10 runs were made, in cells of up to 36 atoms. The k-meshes have 9 to 32 points.", "The remaining notes are on the crystal's structure and ground state.", "In our tests on five chlorides and bromides, the gap in r²SCAN with a U was up to 1.5 eV too narrow.", "r²SCAN+U+rVV10 can choose the wrong magnetic order, or give one to a crystal that really has none."], "caution": "Some of these results are doubtful; see the notes after them.", "values": {"curie_temperature_K": null}, "structure": {"cell": {"a": 6.986, "c": 6.704}, "sites": [["Rb", "1a", 0, 0, 0], ["Sr", "1d", "1/3", "2/3", 0.5], ["V", "1f", "2/3", "1/3", 0.5], ["Cl", "6l", 0.3908, 0.0504, 0.7092]], "relaxed_in": "r²SCAN+U+rVV10 (U = 1 eV on V)", "starting_structure": "a calculated one from the Alexandria database"}, "ground_state": {"method": "r²SCAN+U+rVV10", "program": "dft", "energy_above_hull_meV_per_atom": 74, "magnetic_order": "ferromagnetic", "kind_of_order_is_decided_in_this_method": false}, "notes_on_the_results": {"notes": ["The fit is too poor for any of the figures below to be given as a value. Such a misfit comes from couplings of more than two spins, from orbitals that are filled differently in different orders, or from longer couplings than could be fitted.", "They are fitted to E = −Σ J e·e over pairs of unit vectors, so a positive J favours parallel spins. There are 2 couplings, out to 7.0 Å, which take in those of longer bonds. The fit misses the energies by 0.00 meV per spin, where those energies span 0.04 meV per spin. The spins are V 2.0 μB, by the orders' net moments.", "No coupling reaches 0.01 meV, so its spins are as good as free, and there are no values.", "The remaining notes are on the crystal's structure and ground state.", "The magnetic order is undecided, since the lowest states are too close to rank with confidence.", "The gap depends on the order: in r²SCAN+U+rVV10 and on the same k-points, another state, with opposed spins and no net moment, has a gap that is 0.07 eV wider."]}, "run_times": {"this_property": ["r²SCAN+U+rVV10 single point, 8 runs (spin-polarised): from 8 s (18 atoms, 18 k-points) to 80 s (36 atoms, 9 k-points) on 16 vCPUs (Intel Xeon), summing to 4.0 min.", "r²SCAN+U+rVV10 single point, 2 runs (18 atoms, 32 k-points, spin-polarised): 30 to 38 s each on 4 vCPUs (Intel Xeon).", "Together these used 68 vCPU-minutes."]}}